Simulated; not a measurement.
{"formula": "LaRhGe2Si", "space_group": "I4mm", "property": "band gap", "method": {"name": "HSE06, without phonons or spin–orbit coupling", "program": "dft", "known_error": "In our tests HSE06 closed several narrow gaps, of up to 0.3 eV, and an optical one of 0.75 eV. A zero can also be false where the real crystal has a lower symmetry."}, "structure": {"cell": {"a": 4.402, "c": 9.911}, "sites": [["La", "2a", 0, 0, 0], ["Rh", "2a", 0, 0, 0.3496], ["Ge", "4b", 0, 0.5, 0.2382], ["Si", "2a", 0, 0, 0.584]], "relaxed_in": "r²SCAN", "starting_structure": "a calculated one from the Open Quantum Materials Database"}, "values": {"band_gap_eV": 0.0}, "ground_state": {"method": "r²SCAN", "program": "dft", "energy_above_hull_meV_per_atom": 13, "band_gap_eV": 0.0, "magnetic_order": "none"}, "run_times": {"this_property": ["HSE06 single point with band energies (5 atoms, 147 k-points, bands at 5 k-points): 12 s on 16 vCPUs (AMD EPYC)."]}}